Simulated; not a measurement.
{"material": "amorphous SiO₂/largely crystalline HfO₂ with an oxide layer of 75% Dy and 25% Sr", "family": "dipole layers between amorphous silica and largely crystalline hafnia", "design": {"dopant": "Dy", "codopant": "Sr", "share": 25}, "added_cations_1e14_per_cm2": {"Dy": 5.44, "Sr": 1.81}, "method": "Learned potentials made this structure. NEP89 quenched the two films, and PET-MAD relaxed them, and then, with every mass set to 25 u, melted the middle of the stack at 5000 K, held it at 3200 K for 4.5 ps, cooled it to 1400 K in 9 ps and then to 100 K, and relaxed it. r²SCAN in our DFT code at 500 eV (PAW, Γ point, dipole correction) then relaxed it for up to 12 steps, towards 0.12 eV/Å. Atoms tagged 0 stayed where the potentials put them, and those tagged 2 moved as one body. The undoped stacks' and crystalline oxides' values were calculated beforehand in our DFT code, with the same PAW files. A threshold shift is the vacuum step of a blank, which is the same stack with a layer of HfO₂, less this stack's. The learned potential is poor for open 4f shells, so it melted Y in place of Dy, and only the DFT relaxation tells the two apart. There Dy is trivalent, with its 4f electrons held in the core, so their levels are left out of the gap.", "check_against_measurements": "This method missed its check: for six elements, differences between mean shifts were 0.32 V off, where 0.25 was allowed and predicting no change gives 0.44. That supports a large change's direction, and not its size. The other quantities are unchecked. Measured with Dy alone, in other stacks: about −0.25 V from a 1 nm cap, of which an unknown share reached the interface (Van Elshocht et al., Journal of Vacuum Science and Technology B 27, 209, 2009). Measured with Sr alone, in other stacks: the most negative of five caps of unknown dose (Kirsch et al., Applied Physics Letters, 2008), whose shifts were 0.25 to 0.6 V in size (Sivasubramani et al., VLSI Symposium 2007).", "limits": "There is no silicon channel, gate metal or fixed charge, and the layer was put at the interface by hand. The potentials have no explicit long-range electrostatics. PET-MAD's energies favour large dipoles more than r²SCAN's do, so it probably exaggerates differences between layers. The slab's free faces can set its gap. The melt's height is fixed by an assumed volume for each oxide, which the added thickness mostly repeats.", "note": "This is one small glass. Its step scatters from glass to glass by 0.6 to 1.2 V, depending on the layer, so only the mean of many is a prediction. A state's shares are as our DFT code divides it among the atoms, and another division would give other shares.", "caution": "Some of these results are doubtful; see the notes after them.", "zero_of_the_shifts": "The blank only adds HfO₂ to HfO₂, which should shift nothing, yet its vacuum step lies 0.26 ± 0.05 V from that of the stack with no layer, for an unknown cause. So the zero of these shifts is unsure by about that much, and those from the blank were mostly more negative than the measured ones.", "threshold_shift_of_all_cells_V": {"mean": -0.654, "standard_error": 0.077, "cells": 128, "mean_from_the_stack_with_no_layer": -0.39}, "r2SCAN": {"vacuum_step_hafnia_less_silica_eV": -1.387, "slab_gap_eV": 3.545, "highest_filled_state_shares": {"Si": 0.05, "O": 0.93, "Hf": 0.0, "Dy": 0.0, "Sr": 0.01}, "lowest_empty_state_shares": {"Si": 0.0, "O": 0.4, "Hf": 0.6, "Dy": 0.0, "Sr": 0.0}, "threshold_shift_V": -0.588, "largest_force_left_eV_per_angstrom": 0.066, "dopants": {"Dy": {"effective_coordination_number": 5.46, "oxygen_bond_angstrom": 2.258, "share_of_its_oxygens_on_Si": 0.43, "share_of_its_oxygens_on_Hf": 0.52}, "Sr": {"effective_coordination_number": 5.26, "oxygen_bond_angstrom": 2.548, "share_of_its_oxygens_on_Si": 0.45, "share_of_its_oxygens_on_Hf": 0.45}}, "Si_O_Si_bridges": 43, "oxygens_on_one_Si": 10, "O_O_bonds": 0}, "structure_from_the_learned_potentials": {"cell_angstrom": [10.5, 10.5, 29.0], "elements": "Si Si O O O Si O Si Si O O Si O O Si O O O O O O Si O O Si Si Si Si O O O Si O O O O Si O Si O O O O O Si O O O Si O O Si O Si O O Si O O O Si O Si O O O O O Si O Si O O O O Hf O Hf O Hf O O Hf O Hf Hf O O Hf O O O Hf O Hf O Hf O O O Hf O Hf O Hf Hf O Hf O O O O O O O O O O O O Hf O O O O Hf Hf O O Hf O O O Hf Hf Hf O Hf O O Hf O O O O Dy Dy Dy O O O O O O Dy O Dy O O O Dy Sr Sr", "tags": "0110110001000111101101101011110110011101111111001001001110100000110001002121111122221222211212122111112211122121112121212212121212222122211122111111111111111111111", "positions_angstrom": [[5.265, 9.789, 6.124], [7.568, 5.746, 9.167], [2.589, 4.093, 15.417], [4.364, 3.748, 6.529], [0.575, 5.086, 11.249], [2.1, 4.224, 13.865], [2.082, 4.79, 7.18], [4.171, 7.804, 8.138], [0.012, 1.104, 6.851], [3.313, 9.437, 11.876], [4.382, 6.175, 7.857], [0.307, 8.926, 5.86], [2.952, 1.602, 7.334], [2.152, 1.274, 14.997], [8.578, 9.256, 11.095], [8.697, 0.359, 10.704], [7.243, 6.515, 12.543], [5.263, 8.869, 7.502], [8.632, 5.211, 10.333], [10.166, 0.903, 14.689], [6.665, 4.502, 8.65], [3.577, 8.02, 11.193], [1.802, 2.944, 9.063], [0.81, 10.486, 5.963], [1.124, 0.344, 14.091], [8.231, 9.89, 6.097], [1.303, 6.275, 12.173], [6.414, 7.305, 11.418], [3.012, 3.463, 12.745], [1.507, 0.721, 12.497], [0.596, 0.721, 8.35], [7.028, 2.662, 13.825], [0.501, 3.909, 13.931], [3.448, 6.298, 5.489], [4.139, 8.991, 5.198], [6.946, 8.845, 11.254], [2.807, 0.435, 11.572], [7.258, 2.44, 10.149], [2.056, 1.378, 8.668], [2.206, 7.166, 11.197], [9.145, 8.383, 9.744], [0.928, 1.87, 18.034], [6.508, 6.674, 9.934], [5.541, 3.07, 13.281], [10.036, 4.363, 10.227], [4.11, 1.352, 11.913], [1.498, 8.148, 5.069], [10.365, 4.466, 8.656], [8.457, 1.897, 11.07], [6.758, 9.815, 5.438], [2.825, 8.132, 7.279], [6.04, 3.284, 9.563], [8.307, 6.558, 7.949], [2.994, 7.885, 5.672], [3.991, 8.19, 9.655], [2.607, 0.596, 9.956], [4.408, 2.925, 12.143], [8.932, 0.849, 6.488], [9.11, 9.034, 12.564], [9.318, 9.075, 5.171], [3.603, 5.219, 6.749], [0.397, 2.699, 6.741], [4.455, 2.186, 7.136], [5.073, 0.924, 6.299], [4.987, 3.642, 10.776], [2.334, 5.765, 13.351], [5.297, 2.321, 8.535], [10.45, 8.149, 7.278], [1.056, 3.74, 7.85], [4.853, 7.339, 11.923], [9.045, 8.014, 8.108], [8.076, 9.159, 7.53], [2.163, 5.688, 23.871], [3.672, 4.677, 18.309], [9.159, 5.688, 23.868], [9.253, 8.494, 18.336], [7.606, 9.883, 18.172], [4.002, 6.096, 19.816], [0.244, 7.112, 18.018], [7.55, 0.492, 19.825], [9.152, 2.878, 23.927], [2.158, 0.437, 23.877], [0.41, 1.729, 23.505], [0.414, 0.476, 21.922], [9.111, 3.24, 18.616], [9.165, 9.567, 22.408], [9.164, 0.439, 23.879], [0.409, 3.202, 22.119], [3.911, 6.977, 23.504], [6.993, 2.108, 18.774], [9.195, 8.926, 16.245], [5.66, 8.127, 23.931], [7.433, 6.059, 19.803], [5.656, 0.437, 23.864], [2.165, 8.278, 18.094], [7.418, 0.47, 21.921], [2.162, 4.315, 22.4], [9.149, 4.577, 20.281], [2.088, 4.566, 20.333], [2.215, 1.758, 20.21], [5.584, 3.504, 18.388], [5.662, 10.2, 20.208], [9.156, 4.313, 22.402], [7.397, 5.724, 21.921], [0.362, 5.905, 19.726], [3.806, 0.39, 19.711], [0.401, 4.332, 18.343], [5.654, 4.317, 22.404], [2.163, 2.88, 23.928], [7.527, 7.228, 17.94], [2.161, 8.13, 23.93], [0.532, 9.653, 18.228], [2.196, 9.727, 20.229], [4.088, 2.072, 18.449], [7.415, 8.448, 22.119], [9.324, 1.723, 19.859], [5.656, 5.685, 23.882], [9.242, 9.749, 20.196], [3.899, 0.468, 21.916], [9.756, 2.856, 10.75], [5.661, 9.559, 22.4], [5.653, 2.878, 23.928], [2.16, 7.037, 19.738], [3.912, 8.444, 22.111], [3.749, 9.776, 18.001], [3.906, 1.728, 23.497], [2.221, 3.208, 18.859], [3.908, 3.192, 22.103], [5.601, 4.549, 20.169], [7.41, 6.977, 23.506], [0.414, 8.448, 22.109], [0.415, 5.725, 21.917], [7.403, 3.198, 22.109], [0.551, 0.542, 19.712], [0.414, 6.981, 23.499], [2.162, 9.566, 22.402], [3.915, 5.721, 21.92], [5.826, 8.353, 17.51], [2.187, 7.361, 16.316], [4.093, 7.242, 18.045], [7.406, 1.731, 23.5], [9.166, 8.127, 23.931], [8.84, 6.404, 14.988], [7.538, 4.612, 18.276], [8.032, 2.244, 12.599], [0.556, 2.595, 15.804], [9.006, 5.286, 13.174], [8.298, 0.457, 16.112], [9.147, 7.104, 19.965], [6.101, 9.632, 16.056], [0.089, 6.84, 13.026], [5.723, 6.942, 15.988], [6.814, 1.431, 14.832], [5.745, 7.136, 19.935], [7.321, 5.428, 16.188], [1.332, 9.302, 14.365], [3.809, 5.788, 16.296], [7.696, 3.994, 14.458], [9.035, 2.472, 16.783], [5.517, 4.118, 16.534], [0.258, 7.698, 15.161], [7.397, 8.38, 14.159], [4.424, 0.922, 15.78]]}, "structure_after_r2SCAN": {"cell_angstrom": [10.5, 10.5, 29.0], "elements": "Si Si O O O Si O Si Si O O Si O O Si O O O O O O Si O O Si Si Si Si O O O Si O O O O Si O Si O O O O O Si O O O Si O O Si O Si O O Si O O O Si O Si O O O O O Si O Si O O O O Hf O Hf O Hf O O Hf O Hf Hf O O Hf O O O Hf O Hf O Hf O O O Hf O Hf O Hf Hf O Hf O O O O O O O O O O O O Hf O O O O Hf Hf O O Hf O O O Hf Hf Hf O Hf O O Hf O O O O Dy Dy Dy O O O O O O Dy O Dy O O O Dy Sr Sr", "tags": "0110110001000111101101101011110110011101111111001001001110100000110001002121111122221222211212122111112211122121112121212212121212222122211122111111111111111111111", "positions_angstrom": [[5.265, 9.789, 6.124], [7.579, 5.74, 9.162], [2.81, 4.144, 15.29], [4.364, 3.748, 6.529], [0.638, 5.105, 11.19], [2.259, 4.296, 13.766], [2.082, 4.79, 7.18], [4.171, 7.804, 8.138], [0.012, 1.104, 6.851], [3.424, 9.448, 11.846], [4.382, 6.175, 7.857], [0.307, 8.926, 5.86], [2.952, 1.602, 7.334], [2.403, 1.246, 14.851], [8.674, 9.296, 11.017], [8.766, 0.367, 10.529], [7.378, 6.534, 12.502], [5.263, 8.869, 7.502], [8.658, 5.214, 10.328], [10.407, 0.927, 14.582], [6.665, 4.502, 8.65], [3.693, 8.031, 11.168], [1.794, 2.94, 9.069], [0.81, 10.486, 5.963], [1.334, 0.339, 13.974], [8.231, 9.89, 6.097], [1.413, 6.316, 12.049], [6.508, 7.329, 11.414], [3.13, 3.52, 12.636], [1.63, 0.759, 12.387], [0.596, 0.721, 8.35], [7.144, 2.673, 13.769], [0.672, 3.973, 13.855], [3.448, 6.298, 5.489], [4.139, 8.991, 5.198], [7.056, 8.861, 11.255], [2.933, 0.44, 11.495], [7.334, 2.443, 10.074], [2.056, 1.378, 8.668], [2.335, 7.161, 11.063], [9.199, 8.358, 9.72], [1.36, 1.822, 17.804], [6.546, 6.688, 9.934], [5.625, 3.04, 13.277], [10.06, 4.364, 10.218], [4.232, 1.364, 11.827], [1.498, 8.148, 5.069], [10.365, 4.466, 8.656], [8.497, 1.864, 11.012], [6.758, 9.815, 5.438], [2.825, 8.132, 7.279], [6.087, 3.269, 9.538], [8.307, 6.558, 7.949], [2.994, 7.885, 5.672], [4.112, 8.237, 9.644], [2.693, 0.575, 9.892], [4.523, 2.927, 12.106], [8.932, 0.849, 6.488], [9.293, 9.162, 12.453], [9.318, 9.075, 5.171], [3.603, 5.219, 6.749], [0.397, 2.699, 6.741], [4.455, 2.186, 7.136], [5.073, 0.924, 6.299], [5.098, 3.677, 10.772], [2.441, 5.838, 13.249], [5.297, 2.321, 8.535], [10.45, 8.149, 7.278], [1.056, 3.74, 7.85], [4.95, 7.348, 11.927], [9.045, 8.014, 8.108], [8.076, 9.159, 7.53], [2.58, 5.706, 23.629], [4.057, 4.672, 18.088], [9.576, 5.706, 23.626], [9.64, 8.498, 18.092], [8.008, 9.914, 17.945], [4.384, 6.096, 19.592], [0.618, 7.09, 17.739], [7.963, 0.5, 19.598], [9.569, 2.896, 23.685], [2.574, 0.455, 23.635], [0.827, 1.747, 23.263], [0.831, 0.494, 21.68], [9.428, 3.257, 18.436], [9.582, 9.585, 22.166], [9.58, 0.457, 23.637], [0.826, 3.22, 21.877], [4.328, 6.996, 23.262], [7.383, 2.146, 18.62], [9.544, 8.916, 16.045], [6.077, 8.145, 23.689], [7.817, 6.096, 19.579], [6.073, 0.455, 23.622], [2.56, 8.282, 17.872], [7.835, 0.488, 21.679], [2.578, 4.333, 22.158], [9.538, 4.598, 20.053], [2.484, 4.567, 20.087], [2.625, 1.767, 19.984], [5.958, 3.517, 18.162], [6.073, 10.201, 19.973], [9.573, 4.331, 22.16], [7.814, 5.742, 21.679], [0.751, 5.898, 19.464], [4.219, 0.395, 19.482], [0.766, 4.291, 18.111], [6.071, 4.335, 22.162], [2.58, 2.898, 23.686], [7.891, 7.249, 17.737], [2.578, 8.148, 23.688], [0.938, 9.635, 18.002], [2.62, 9.733, 19.983], [4.493, 2.057, 18.213], [7.832, 8.466, 21.877], [9.738, 1.72, 19.622], [6.073, 5.703, 23.64], [9.651, 9.756, 19.96], [4.316, 0.486, 21.674], [9.776, 2.892, 10.82], [6.078, 9.577, 22.158], [6.07, 2.896, 23.686], [2.526, 7.033, 19.497], [4.329, 8.462, 21.869], [4.179, 9.764, 17.773], [4.323, 1.746, 23.255], [2.616, 3.198, 18.624], [4.325, 3.21, 21.861], [5.986, 4.569, 19.939], [7.827, 6.995, 23.264], [0.831, 8.466, 21.867], [0.832, 5.743, 21.674], [7.82, 3.216, 21.867], [0.959, 0.541, 19.467], [0.83, 6.999, 23.257], [2.579, 9.584, 22.16], [4.332, 5.739, 21.678], [6.181, 8.367, 17.314], [2.592, 7.393, 16.098], [4.47, 7.229, 17.839], [7.823, 1.749, 23.258], [9.583, 8.146, 23.689], [9.148, 6.397, 14.833], [7.885, 4.639, 18.066], [8.004, 2.024, 12.539], [0.859, 2.612, 15.677], [9.194, 5.323, 13.0], [8.599, 0.49, 15.93], [9.555, 7.11, 19.726], [6.452, 9.638, 15.869], [0.22, 6.945, 12.866], [6.075, 6.965, 15.795], [6.986, 1.557, 14.907], [6.123, 7.158, 19.728], [7.64, 5.445, 16.003], [1.539, 9.295, 14.213], [4.166, 5.8, 16.085], [7.89, 4.026, 14.231], [9.358, 2.488, 16.616], [5.851, 4.144, 16.325], [0.586, 7.631, 15.035], [7.721, 8.396, 14.063], [4.671, 0.858, 15.674]]}, "notes_on_the_results": {"known_limit": "Where our DFT code holds a lanthanide's 4f shell in the core, it uses pslibrary's PAW files with an added f projector. That projector was set by agreement with VASP, so a repeat in VASP isn't wholly independent. "}, "run_times": ["melt and quench of 2 cells with the learned potential PET-MAD, 64 runs (163 atoms): 3,008 to 5,317 s each on 4 vCPUs (AMD EPYC, Intel Xeon).", "r²SCAN relaxation in our DFT code, 128 runs (163 atoms): 132 to 800 s each on 16 vCPUs (AMD EPYC, Intel Xeon).", "HSE06 single point in our DFT code, 4 runs (163 atoms): 485 to 1,202 s each on 16 vCPUs (AMD EPYC, Intel Xeon)."]}